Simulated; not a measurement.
{"formula": "TlIn2IO8", "space_group": "Cmmm", "property": "spin–orbit splittings at the band edges", "method": {"name": "r²SCAN with spin–orbit coupling", "program": "dft", "known_error": "In our tests on 11 semiconductors with no atom heavier than tellurium, r²SCAN's split-off energies were typically 5% under the measured ones (in Carrier and Wei, arXiv:cond-mat/0403409), while its gaps are usually too narrow, and its spin splittings have had only one test against measurement (Sakano et al., arXiv:1205.3005)."}, "notes": ["The bands, and so the gap, were made self-consistent with spin–orbit coupling, with no atom moved.", "The crystal has an inversion, which with time reversal keeps every level twofold, so no band's spins are split.", "Coordinates of k are in the reciprocal axes of the conventional cell.", "The remaining notes are on the crystal's structure and ground state.", "The gap of an oxide of Zn, Cd, In or tetravalent Sn in r²SCAN is often half the real one."], "values": {"r²SCAN_gap_without_the_coupling_eV": 0.75, "r²SCAN_gap_with_the_coupling_eV": 0.74, "valence_top_at": "near k = (0.48, 0.02, 0.5)", "conduction_bottom_at": "Γ", "valence_spin_splitting_meV": 0, "valence_spin_splitting_coefficient_α_eV_Å": 0, "conduction_spin_splitting_meV": 0, "conduction_spin_splitting_coefficient_α_eV_Å": 0}, "structure": {"cell": {"a": 6.629, "b": 6.887, "c": 6.774}, "sites": [["Tl", "2a", 0, 0, 0], ["In", "4l", 0, 0.5, 0.2526], ["I", "2d", 0, 0, 0.5], ["O", "4g", 0.3096, 0, 0], ["O", "4h", 0.2865, 0, 0.5], ["O", "8n", 0, 0.1858, 0.2968]], "relaxed_in": "r²SCAN", "starting_structure": "a calculated one from the Alexandria database"}, "ground_state": {"method": "r²SCAN", "program": "dft", "energy_above_hull_meV_per_atom": 5, "magnetic_order": "none"}, "notes_on_the_results": {"notes": ["Without the coupling, neither edge is a threefold level that lies clear of the other bands, so no split-off energy is given."]}, "run_times": {"this_property": ["r²SCAN+SOC single point with band energies (12 atoms, 96 k-points, with a search for the band edges over many further k-points): 8 s on 16 vCPUs (Intel Xeon)."]}}